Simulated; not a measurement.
{"formula": "C17H19NO2S", "space_group": "Cc", "property": "band gap", "method": {"name": "HSE06, without phonons or spin–orbit coupling, but for the values that name the coupling", "program": "dft", "known_error": ""}, "values": {"band_gap_eV": 3.82, "gap_type": "direct", "valence_top_at": "Γ", "conduction_bottom_at": "Γ", "least_direct_gap_eV": 3.82, "band_gap_with_spin_orbit_eV": 3.82}, "structure": {"cell": {"a": 13.004, "b": 13.963, "c": 8.969, "beta": 115.54}, "sites": [["C", "4a", 0, 0.0485, 0], ["C", "4a", 0.0026, 0.1366, 0.7695], ["C", "4a", 0.0228, 0.2908, 0.2399], ["C", "4a", 0.1073, 0.1772, 0.8687], ["C", "4a", 0.106, 0.0883, 0.1043], ["C", "4a", 0.1516, 0.4208, 0.7222], ["C", "4a", 0.1581, 0.1528, 0.0357], ["C", "4a", 0.1713, 0.0769, 0.2782], ["C", "4a", 0.2135, 0.4243, 0.9094], ["C", "4a", 0.2685, 0.1312, 0.3415], ["C", "4a", 0.3313, 0.0793, 0.6377], ["C", "4a", 0.3503, 0.1403, 0.5129], ["C", "4a", 0.3914, 0.2077, 0.864], ["C", "4a", 0.4124, 0.1065, 0.8141], ["C", "4a", 0.4398, 0.2003, 0.5621], ["C", "4a", 0.449, 0.4271, 0.3343], ["C", "4a", 0.4762, 0.2743, 0.8348], ["H", "4a", 0.0462, 0.2035, 0.4512], ["H", "4a", 0.0509, 0.441, 0.2611], ["H", "4a", 0.0892, 0.379, 0.448], ["H", "4a", 0.1075, 0.2707, 0.254], ["H", "4a", 0.1464, 0.2277, 0.8169], ["H", "4a", 0.1452, 0.0314, 0.3534], ["H", "4a", 0.1529, 0.4133, 0.9629], ["H", "4a", 0.2503, 0.4954, 0.9494], ["H", "4a", 0.2439, 0.0881, 0.6234], ["H", "4a", 0.2802, 0.3702, 0.957], ["H", "4a", 0.304, 0.2308, 0.7899], ["H", "4a", 0.3409, 0.0033, 0.615], ["H", "4a", 0.3664, 0.4569, 0.2543], ["H", "4a", 0.4077, 0.2077, 0.9939], ["H", "4a", 0.4147, 0.0515, 0.9015], ["H", "4a", 0.4348, 0.338, 0.7639], ["H", "4a", 0.4529, 0.2467, 0.4748], ["H", "4a", 0.4615, 0.3443, 0.1399], ["H", "4a", 0.4583, 0.4999, 0.5507], ["O", "4a", 0.0778, 0.4847, 0.6507], ["O", "4a", 0.1758, 0.355, 0.6466], ["N", "4a", 0.0293, 0.3844, 0.3228], ["S", "4a", 0.2846, 0.1971, 0.1866]], "relaxed_in": "r²SCAN+rVV10", "starting_structure": "a measured one from the Crystallography Open Database"}, "ground_state": {"method": "r²SCAN+rVV10", "program": "dft", "energy_above_hull_meV_per_atom": 142, "band_gap_eV": 3.14, "magnetic_order": "none"}, "notes_on_the_results": {"notes": ["Spin–orbit coupling doesn't change the gap in r²SCAN on this structure, and so is taken not to change HSE06's."]}, "run_times": {"this_property": ["HSE06 single point with band energies (80 atoms, 12 k-points, bands at 5 k-points): 45 s on 32 vCPUs (Intel Xeon).", "r²SCAN single point, 2 runs (80 atoms): 11 s (12 k-points) and 54 s (60 k-points) on 16 vCPUs (Intel Xeon).", "r²SCAN single point with band energies, 2 runs (80 atoms, 12 k-points): 25 s (bands at 14 k-points) and 51 s (bands at 45 k-points) on 16 vCPUs (Intel Xeon).", "r²SCAN+SOC single point with band energies (80 atoms, 12 k-points, with a search for the band edges over many further k-points): 92 s on 16 vCPUs (AMD EPYC).", "Together these used 86 vCPU-minutes.", "Of these, the runs added for a study of the band edges with spin–orbit coupling (methods run: r²SCAN, r²SCAN+SOC) used 62 vCPU-minutes.", "A calculation may also rest on runs that weren't added for it."]}}